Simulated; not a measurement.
{"formula": "Cu2Ag3Au8", "space_group": "P2/m", "property": "Bader charges", "method": {"name": "r²SCAN, with Bader's analysis of the density", "program": "our DFT code", "known_error": "In our tests on over 100 crystals, our DFT code's and VASP's mean charges of an element differed by 0.01 e in the median, and by about 0.3 e at most, in perchlorates, where our DFT code's match a calculation with all the electrons."}, "notes": ["A Bader charge is not an oxidation state: in a salt it's usually smaller, and in an alloy it also counts how the atoms share the space.", "Our own script averages the atoms' charges, and gives any maximum of the density on a bond between two like atoms of a non-metal or metalloid to those atoms.", "Electrons between the atoms, as in an electride, count as an atom's unless the density has a maximum there.", "The values leave out spin–orbit coupling."], "caution": "The crystal's structure or ground state is in some doubt; see the notes after the results.", "structure": {"cell": {"a": 6.442, "b": 4.13, "c": 8.484, "beta": 102.25}, "sites": [["Cu", "2m", 0.3102, 0, 0.4263], ["Ag", "1a", 0, 0, 0], ["Ag", "2n", 0.2743, 0.5, 0.926], ["Au", "2m", 0.1031, 0, 0.6747], ["Au", "2m", 0.4459, 0, 0.1549], ["Au", "2n", 0.1607, 0.5, 0.2422], ["Au", "2n", 0.3787, 0.5, 0.6175]], "relaxed_in": "r²SCAN", "starting_structure": "a calculated one from the Alexandria database"}, "values": {"mean_charges_e": {"Cu": 0.35, "Ag": 0.24, "Au": -0.18}, "mean_basin_volumes_Å3": {"Cu": 10.9, "Ag": 15.7, "Au": 19.0}}, "ground_state": {"method": "r²SCAN", "program": "our DFT code", "energy_above_hull_meV_per_atom": 37, "magnetic_order": "none"}, "notes_on_the_results": {"notes": ["The remaining notes are on the crystal's structure and ground state.", "The crystal's relaxation moved far from the starting structure."]}, "run_times": {"this_property": ["Our DFT code, r²SCAN single point with Bader charges (13 atoms, 384 k-points): 29 s on 16 vCPUs (Intel Xeon)."]}}